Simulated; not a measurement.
{"formula": "NiTa2O6", "space_group": "P321", "property": "lattice thermal conductivity", "of": {"temperature_K": 300}, "method": {"name": "the phonons' Boltzmann equation with three-phonon, four-phonon and isotope scattering but none by spins, and wave-like tunnelling between branches, on forces from r²SCAN+U", "program": "The DFT code, phono3py 4.13 and FourPhonon 1.3, with our own scripts for the force constants", "known_error": "In our test of r²SCAN near 300 K on 44 crystals that are bonded in three dimensions, it lay typically 13% above single crystals' measured values and 50% above polycrystals', and one in ten was off by a factor of 2. None of those was a metal or a magnet, or held hydrogen."}, "notes": ["The crystal is taken as perfectly ordered, and any mixing of its elements on one kind of site, as in a solid solution, would usually lower the conductivity, and greatly if their masses differ widely.", "The conductivity is a mean over directions, for the perfect lattice as it is at 0 K, whether or not that survives to this temperature.", "The force constants were fitted to the forces in 52 randomly displaced supercells, with Born charges found by perturbation theory with PBEsol+U, on the crystal as relaxed in that, with a U of 6.2 eV on Ni.", "The strongest bonds set the cubic forces' share, which says little of a loosely held atom.", "The carriers' medians are weighted by the heat that each mode carries, and that of the free path needn't be the product of the other two. These medians follow whichever modes still carry the heat, so more scattering can raise them.", "Branches are counted from the lowest at each wavevector.", "The phonons' mesh has 225 wavevectors, and a listed mode's share of the heat is that of all its equivalent wavevectors together. The modes nearest Γ also stand for the longer waves that the mesh misses, so their shares, and those of the lowest frequencies, depend on the mesh.", "Tunnelling between branches is in the conductivity, and is left out of the shares of the heat and of the medians.", "The grains' walls are taken to scatter every phonon. The values by axis within one grain have the bulk crystal's tunnelling.", "An element's sites are numbered in the order in which the structure lists them.", "The heat capacity and the diffusivity too are the vibrations' alone.", "Wavevectors q are in the reciprocal axes of the conventional cell.", "The values leave out spin–orbit coupling.", "The remaining notes are on the crystal's structure and ground state.", "In our tests on oxides of divalent Mn or Ni, the gap in r²SCAN with a U was mostly too narrow, by up to 1.8 eV.", "With spin–orbit coupling a gap in r²SCAN+U is usually too narrow, so it needn't be nearer the real one than the gap without.", "r²SCAN+U can choose the wrong magnetic order, or give one to a crystal that really has none."], "caution": "The crystal's structure or ground state is in some doubt; see the notes after the results.", "values": {"conductivity_W_per_m_K": 7.6, "conductivity_by_axis_W_per_m_K": {"a": 6.6, "b": 6.6, "c": 9.6}, "isotopically_pure_conductivity_W_per_m_K": 7.6, "conductivity_in_100_nm_grains_W_per_m_K": 4.2, "conductivity_by_axis_within_one_100_nm_grain_W_per_m_K": {"a": 3.4, "b": 3.4, "c": 5.7}, "frequency_below_which_heat_is_carried_in_100_nm_grains_cm-1": {"50%": 77, "90%": 208}, "percent_of_heat_by_the_lowest_three_branches_in_100_nm_grains": 55, "lattice_thermal_diffusivity_mm2_per_s": 2.7, "isochoric_heat_capacity_MJ_per_m3_K": 2.84, "heat_carriers": {"median_free_path_nm": 89, "median_speed_km_per_s": 3.0, "median_lifetime_ps": 27, "percent_of_heat_capacity_that_carries_half_the_heat": 0.35}, "frequency_below_which_heat_is_carried_cm-1": {"50%": 54, "90%": 137}, "percent_of_heat_by_frequency_cm-1": {"0 to 50": 36, "50 to 75": 31, "75 to 100": 12, "100 to 125": 9, "125 to 150": 3, "150 to 175": 2, "175 to 200": 2, "200 to 225": 1, "over 225": 5}, "percent_of_heat_by_branch": {"1": 32, "2": 19, "3": 23, "4": 3, "5": 4, "6": 3, "7 to 81": 16}, "modes_that_carry_the_most_heat": [{"branch": 3, "at": "q = (1/5, 0, 0)", "equivalent_wavevectors": 6, "frequency_cm-1": 55, "speed_km_per_s": 5.9, "lifetime_ps": 32, "percent_of_heat": 10.8}, {"branch": 1, "at": "q = (1/5, 0, 0)", "equivalent_wavevectors": 6, "frequency_cm-1": 29, "speed_km_per_s": 3.1, "lifetime_ps": 110, "percent_of_heat": 10.1}, {"branch": 3, "at": "q = (0, 0, 1/9)", "equivalent_wavevectors": 2, "frequency_cm-1": 51, "speed_km_per_s": 6.1, "lifetime_ps": 53, "percent_of_heat": 6.3}, {"branch": 1, "at": "q = (1/5, 0, 1/9)", "equivalent_wavevectors": 6, "frequency_cm-1": 37, "speed_km_per_s": 2.8, "lifetime_ps": 96, "percent_of_heat": 6.1}, {"branch": 1, "at": "q = (0, 1/5, 1/9)", "equivalent_wavevectors": 6, "frequency_cm-1": 37, "speed_km_per_s": 2.8, "lifetime_ps": 86, "percent_of_heat": 5.5}, {"branch": 2, "at": "q = (1/5, 0, 0)", "equivalent_wavevectors": 6, "frequency_cm-1": 33, "speed_km_per_s": 3.6, "lifetime_ps": 30, "percent_of_heat": 3.7}, {"branch": 2, "at": "q = (0, 1/5, 1/9)", "equivalent_wavevectors": 6, "frequency_cm-1": 42, "speed_km_per_s": 3.3, "lifetime_ps": 34, "percent_of_heat": 3.2}, {"branch": 1, "at": "q = (0, 0, 1/9)", "equivalent_wavevectors": 2, "frequency_cm-1": 32, "speed_km_per_s": 3.9, "lifetime_ps": 53, "percent_of_heat": 2.6}], "heat_capacity_weighted_anharmonic_linewidth_percent_of_frequency": 1.7, "cubic_forces_at_classical_thermal_displacements_percent_of_harmonic": 15, "four_phonon_percent_of_heat_carrying_phonons_scattering": 5, "tunnelling_percent_of_conductivity": 8}, "structure": {"cell": {"a": 8.646, "c": 4.571}, "sites": [["Ni", "1a", 0, 0, 0], ["Ni", "2d", "1/3", "2/3", 0.4952], ["Ta", "3e", 0.6376, 0, 0], ["Ta", "3f", 0.3034, 0, 0.5], ["O", "6g", 0.1021, 0.5427, 0.7385], ["O", "6g", 0.1103, 0.8796, 0.7643], ["O", "6g", 0.2118, 0.7793, 0.2572]], "relaxed_in": "r²SCAN+U (U = 2.4 eV on Ni)", "starting_structure": "a calculated one from the Alexandria database"}, "ground_state": {"method": "r²SCAN+U", "program": "dft", "energy_above_hull_meV_per_atom": 0, "magnetic_order": "ferrimagnetic", "kind_of_order_is_decided_in_this_method": false}, "notes_on_the_results": {"notes": ["The forces are those of the ferrimagnetic state that was calculated, at 0 K. Its spins then have less symmetry than the crystal, so the fit averages the force constants over their domains, and misses the harmonic forces by 0.3%. Heat that the spins carry is left out, and so is their scattering of phonons. That scattering would lower the lattice's part, above all where the spins are disordered. In our test at 300 K, MnF₂, MnO and MnTe, and NiO and Fe₂O₃ with a U, came out at 0.7 to 1.4 times their measured conductivities, but Cr₂O₃ at 3.4 times.", "The conductivity would be 5% higher without four-phonon scattering, and unchanged in the relaxation-time approximation.", "Our own correction for the longest sound waves, which phono3py's mesh samples poorly, gives 20% of the conductivity.", "Tunnelling isn't calculated again for the mean values without four-phonon scattering, with one isotope of each element and in grains, but is held at 0.58 W/(m K).", "By the fitted force constants, the lowest optical mode at Γ is 68 cm⁻¹, moving the atoms mostly perpendicular to c, with 96% of its kinetic energy on Ta (50% on Ta1 and 45% on Ta2); and the lowest mode of the waves that double the cell, at M, is 60 cm⁻¹, moving the atoms mostly perpendicular to c, with 91% of its kinetic energy on Ta (46% on Ta1 and 44% on Ta2).", "A separate calculation of its harmonic spectrum, by frozen waves, found no imaginary mode at its own wavevectors.", "The remaining notes are on the crystal's structure and ground state.", "The magnetic order is undecided, since the lowest states are too close to rank with confidence.", "The gap depends on the order: in r²SCAN+U and on the same k-points, another state, with opposed spins and no net moment, has a gap that is 0.12 eV wider."]}, "run_times": {"this_property": ["Drawing of randomly displaced supercells: 3 s on 4 vCPUs (AMD EPYC).", "r²SCAN+U single point, 56 runs (spin-polarised): from 19 s (81 atoms, 4 k-points) to 1.9 min (135 atoms, 6 k-points) on 16 vCPUs (AMD EPYC), summing to 47 min.", "PBEsol+U single point (27 atoms, 36 k-points, spin-polarised): 42 s on 4 vCPUs (AMD EPYC).", "PBEsol+U single point (27 atoms, 180 k-points, spin-polarised): 50 s on 16 vCPUs (AMD EPYC).", "PBEsol+U relaxation (27 atoms, 36 k-points, spin-polarised, 5 steps): 19 s on 16 vCPUs (AMD EPYC).", "PBEsol+U single point with band energies, 3 runs (27 atoms, 180 k-points, spin-polarised): from 42 s (bands at 38 k-points) to 50 s (bands at 61 k-points) on 16 vCPUs (AMD EPYC), summing to 2.3 min.", "PBEsol+U DFPT permittivity and Born charges with their ground state (27 atoms, 36 k-points, 6×6×6 k-mesh for the field's response in a reduced basis, spin-polarised): 4.9 min on 32 vCPUs (AMD EPYC).", "phono3py and FourPhonon, phonon Boltzmann transport with three-phonon scattering and randomly sampled four-phonon processes, after a fit of force constants to given forces (27 atoms, 225 three-phonon q-points): 4.7 min on 16 vCPUs (Intel Xeon).", "Together these used 17 vCPU-hours."]}}